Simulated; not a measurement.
{"formula": "KCrP2O5S2", "space_group": "C2", "property": "magnetic ground state among collinear orders", "method": {"name": "r²SCAN", "program": "dft", "known_error": "On insulators without a U in our tests, it told rightly whether a magnet has a net moment or is an antiferromagnet in 124 of 135, missed measured ordered moments by 0.4 μB on average, and gave an order to 9 of 22 that really have none. Its competing phases and elements may have used any of our builds. Put on one zero, their energies agreed within 0.13 meV per atom in nine of ten, but about one magnetic run in fifty ended in another state."}, "notes": ["The moments are spins alone, and a site's is that within a sphere whose radius is about 0.4 of its atom's shortest bond."], "caution": "Some of these results are doubtful; see the notes after them.", "values": {"magnetic_order": "ferromagnetic", "kind_of_order_is_decided_in_this_method": false, "net_moment_μB_per_formula_unit": 3.0, "magnetisation_T": 0.17, "site_moments_μB": {"Cr": 2.45}, "list_of_orders": [{"order": "spins opposed in none of the Cr–Cr pairs at 5.73 Å and all at 6.45 Å", "energy_meV_per_magnetic_atom": 0.0}, {"order": "parallel spins", "energy_meV_per_magnetic_atom": 0}, {"order": "spins opposed in half of the Cr–Cr pairs at 5.73 Å and none at 6.45 Å", "energy_meV_per_magnetic_atom": 0.7}, {"order": "spins opposed in half of the Cr–Cr pairs at 5.73 Å and all at 6.45 Å", "energy_meV_per_magnetic_atom": 0.7}, {"order": "spins opposed in all of the Cr–Cr pairs at 5.73 Å and all at 6.45 Å", "energy_meV_per_magnetic_atom": 1.6}]}, "structure": {"cell": {"a": 7.349, "b": 8.786, "c": 6.448, "beta": 79.52}, "sites": [["K", "2a", 0, 0, 0], ["Cr", "2b", 0, 0.2697, 0.5], ["P", "4c", 0.1783, 0.5931, 0.5705], ["O", "2b", 0, 0.6708, 0.5], ["O", "4c", 0.1274, 0.4308, 0.6344], ["O", "4c", 0.1572, 0.112, 0.6103], ["S", "4c", 0.2518, 0.2252, 0.2005]], "relaxed_in": "r²SCAN", "starting_structure": "a calculated one from the Open Quantum Materials Database"}, "ground_state": {"method": "r²SCAN", "program": "dft", "energy_above_hull_meV_per_atom": 43}, "notes_on_the_results": {"notes": ["By their coarse meshes of k-points, the list's energies can be several meV off.", "The crystal's relaxation moved far from the starting structure.", "The magnetic order is undecided, since the lowest states are too close to rank with confidence. One of them has opposed spins and no net moment, and the values are for another.", "This is the lowest state found from 12 collinear starts. The list's distances and energies, per Cr, are from rougher runs with fewer k-points, on the structure relaxed from parallel spins. With the full k-points, and relaxed only where that promised a gain, the best other state lies within 0.1 meV per Cr of it. The gap depends on the order: in r²SCAN and on the same k-points, another state, with opposed spins and no net moment, has a gap that is 0.15 eV wider. In the rougher runs, an opposed order at +1.6 meV per Cr has a gap in r²SCAN that is 0.30 eV wider than parallel spins'. The list leaves out further states, from +1.2 up.", "Without a U, the gap in r²SCAN of a compound with moments on an open d shell can be several times too narrow."]}}